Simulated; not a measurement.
{"formula": "Pr4O4(PO4)Cl", "space_group": "Pmn2_1", "property": "Raman spectrum", "method": {"name": "harmonic modes at Γ, from force constants, Born charges and Raman tensors by perturbation theory in r²SCAN, with Placzek's formula for a powder's areas at 532 nm and 300 K, off resonance", "program": "Our DFT code, with our own scripts for the modes, their symmetries and their areas", "known_error": "In our tests on 40 insulators, half of 110 measured Raman lines were met within 1.4%, and nine in ten within 7%; the line of largest area was the one that is measured strongest in 8 of 10 crystals (whose spectra we took from memory), and no efficiency was set against a measured one."}, "notes": ["Strongest means of largest area. Widths aren't calculated, and a narrow line may stand taller.", "Only a few kinds of bond are examined in naming a mode's motion, so it may also stretch others.", "Polar modes are given at their transverse frequencies, with only the Raman area that is scattered within about 15 cm⁻¹ of those. Their longitudinal and oblique waves scatter at other frequencies, and are left out of the lines, the total and the shares.", "Our tests of these vibrations against measurement had no crystal with a partly filled 4f shell in the core.", "Stability away from Γ wasn't calculated.", "The remaining notes are on the crystal's structure and ground state.", "Pr is calculated as trivalent, with its 4f electrons held in the core, so their moment and levels are left out. Its PAW file is pslibrary's, regenerated with an added f projector that was set by agreement with VASP.", "Pr's filled 4f level can really lie above the anions' bands, and narrow the gap greatly.", "The gap in r²SCAN is usually too narrow, unless a real 4f level lies inside it."], "caution": "Some of these results are doubtful; see the notes after them.", "values": {"lines_allowed_by_symmetry": 81, "strongest_line_cm-1": 309, "strongest_line_percent_of_area": 14, "strongest_line_efficiency_1e-9_per_cm_per_sr": 49, "total_efficiency_1e-9_per_cm_per_sr": 350, "lines": [{"frequency_cm-1": 37, "symmetry": "B1", "area_percent_of_strongest": null, "kinetic_energy_and_motion": "Pr 76%"}, {"frequency_cm-1": 43, "symmetry": "A2", "area_percent_of_strongest": null, "kinetic_energy_and_motion": "Pr 81%"}, {"frequency_cm-1": 47, "symmetry": "A1", "area_percent_of_strongest": null, "kinetic_energy_and_motion": "Cl 71%, O 17%"}, {"frequency_cm-1": 56, "symmetry": "B1", "area_percent_of_strongest": 4, "kinetic_energy_and_motion": "Cl 73%, Pr 21%"}, {"frequency_cm-1": 57, "symmetry": "B2", "area_percent_of_strongest": 13, "kinetic_energy_and_motion": "Cl 70%, O 18%"}, {"frequency_cm-1": 76, "symmetry": "A2", "area_percent_of_strongest": "<1", "kinetic_energy_and_motion": "Cl 73%, Pr 22%"}, {"frequency_cm-1": 89, "symmetry": "B2", "area_percent_of_strongest": 6, "kinetic_energy_and_motion": "Cl 59%, O 28%"}, {"frequency_cm-1": 94, "symmetry": "A1", "area_percent_of_strongest": 9, "kinetic_energy_and_motion": "Cl 56%, O 30%"}, {"frequency_cm-1": 99, "symmetry": "A2", "area_percent_of_strongest": "<1", "kinetic_energy_and_motion": "Pr 49%, O 40%"}, {"frequency_cm-1": 108, "symmetry": "B1", "area_percent_of_strongest": "<1", "kinetic_energy_and_motion": "Pr 61%, O 32%"}, {"frequency_cm-1": 110, "symmetry": "B2", "area_percent_of_strongest": 1, "kinetic_energy_and_motion": "Pr 84%"}, {"frequency_cm-1": 116, "symmetry": "A1", "area_percent_of_strongest": 9, "kinetic_energy_and_motion": "Pr 76%, O 19%"}, {"frequency_cm-1": 119, "symmetry": "A2", "area_percent_of_strongest": "<1", "kinetic_energy_and_motion": "Pr 88%"}, {"frequency_cm-1": 123, "symmetry": "A1", "area_percent_of_strongest": 1, "kinetic_energy_and_motion": "Pr 87%"}, {"frequency_cm-1": 123, "symmetry": "A2", "area_percent_of_strongest": "<1", "kinetic_energy_and_motion": "Pr 95%"}, {"frequency_cm-1": 130, "symmetry": "B2", "area_percent_of_strongest": "<1", "kinetic_energy_and_motion": "Pr 76%"}, {"frequency_cm-1": 132, "symmetry": "B1", "area_percent_of_strongest": 16, "kinetic_energy_and_motion": "Pr 97%"}, {"frequency_cm-1": 132, "symmetry": "A2", "area_percent_of_strongest": 11, "kinetic_energy_and_motion": "Pr 98%"}, {"frequency_cm-1": 132, "symmetry": "A1", "area_percent_of_strongest": 4, "kinetic_energy_and_motion": "Pr 89%"}, {"frequency_cm-1": 140, "symmetry": "A1", "area_percent_of_strongest": 8, "kinetic_energy_and_motion": "Pr 81%"}, {"frequency_cm-1": 142, "symmetry": "B2", "area_percent_of_strongest": 2, "kinetic_energy_and_motion": "Pr 79%"}, {"frequency_cm-1": 147, "symmetry": "A2", "area_percent_of_strongest": "<1", "kinetic_energy_and_motion": "Pr 63%, O 27%"}, {"frequency_cm-1": 153, "symmetry": "B1", "area_percent_of_strongest": 1, "kinetic_energy_and_motion": "O 54%, Pr 36%"}, {"frequency_cm-1": 160, "symmetry": "B2", "area_percent_of_strongest": "<1", "kinetic_energy_and_motion": "O 51%, Pr 28%, P 15%"}, {"frequency_cm-1": 161, "symmetry": "A1", "area_percent_of_strongest": 6, "kinetic_energy_and_motion": "O 39%, Pr 31%"}, {"frequency_cm-1": 174, "symmetry": "A1", "area_percent_of_strongest": 5, "kinetic_energy_and_motion": "O 56%, Pr 27%"}, {"frequency_cm-1": 178, "symmetry": "A2", "area_percent_of_strongest": "<1", "kinetic_energy_and_motion": "Pr 54%, O 46%"}, {"frequency_cm-1": 178, "symmetry": "B2", "area_percent_of_strongest": 2, "kinetic_energy_and_motion": "O 55%, Pr 21%, P 18%; shifts PO₄ groups"}, {"frequency_cm-1": 202, "symmetry": "B1", "area_percent_of_strongest": "<1", "kinetic_energy_and_motion": "Pr 79%, O 20%"}, {"frequency_cm-1": 205, "symmetry": "A1", "area_percent_of_strongest": 58, "kinetic_energy_and_motion": "Pr 83%"}, {"frequency_cm-1": 208, "symmetry": "B1", "area_percent_of_strongest": "<1", "kinetic_energy_and_motion": "Pr 82%, O 16%"}, {"frequency_cm-1": 211, "symmetry": "B2", "area_percent_of_strongest": "<1", "kinetic_energy_and_motion": "Pr 95%"}, {"frequency_cm-1": 214, "symmetry": "B2", "area_percent_of_strongest": "<1", "kinetic_energy_and_motion": "Pr 93%"}, {"frequency_cm-1": 221, "symmetry": "A2", "area_percent_of_strongest": "<1", "kinetic_energy_and_motion": "O 91%; turns PO₄ groups"}, {"frequency_cm-1": 229, "symmetry": "B1", "area_percent_of_strongest": "<1", "kinetic_energy_and_motion": "O 64%, Pr 33%; turns PO₄ groups"}, {"frequency_cm-1": 235, "symmetry": "A1", "area_percent_of_strongest": 4, "kinetic_energy_and_motion": "O 50%, Cl 31%"}, {"frequency_cm-1": 236, "symmetry": "B2", "area_percent_of_strongest": 2, "kinetic_energy_and_motion": "O 51%, Cl 34%"}, {"frequency_cm-1": 249, "symmetry": "B1", "area_percent_of_strongest": "<1", "kinetic_energy_and_motion": "O 63%, Pr 23%; stretches Pr–O"}, {"frequency_cm-1": 275, "symmetry": "A2", "area_percent_of_strongest": "<1", "kinetic_energy_and_motion": "O 61%, Pr 20%, P 17%; stretches Pr–O"}, {"frequency_cm-1": 295, "symmetry": "A1", "area_percent_of_strongest": 7, "kinetic_energy_and_motion": "O 93%; stretches Pr–O"}, {"frequency_cm-1": 297, "symmetry": "A2", "area_percent_of_strongest": "<1", "kinetic_energy_and_motion": "O 93%; stretches Pr–O"}, {"frequency_cm-1": 307, "symmetry": "A1", "area_percent_of_strongest": 2, "kinetic_energy_and_motion": "O 96%; stretches Pr–O"}, {"frequency_cm-1": 309, "symmetry": "B2", "area_percent_of_strongest": 100, "kinetic_energy_and_motion": "O 100%; stretches Pr–O"}, {"frequency_cm-1": 310, "symmetry": "B1", "area_percent_of_strongest": 2, "kinetic_energy_and_motion": "O 100%; stretches Pr–O"}, {"frequency_cm-1": 315, "symmetry": "A2", "area_percent_of_strongest": 4, "kinetic_energy_and_motion": "O 85%; stretches Pr–O"}, {"frequency_cm-1": 333, "symmetry": "A2", "area_percent_of_strongest": 1, "kinetic_energy_and_motion": "O 98%; stretches Pr–O"}, {"frequency_cm-1": 336, "symmetry": "A1", "area_percent_of_strongest": 8, "kinetic_energy_and_motion": "O 97%; stretches Pr–O"}, {"frequency_cm-1": 339, "symmetry": "B1", "area_percent_of_strongest": 1, "kinetic_energy_and_motion": "O 92%; stretches Pr–O"}, {"frequency_cm-1": 341, "symmetry": "B2", "area_percent_of_strongest": 19, "kinetic_energy_and_motion": "O 93%; stretches Pr–O"}, {"frequency_cm-1": 378, "symmetry": "A2", "area_percent_of_strongest": 5, "kinetic_energy_and_motion": "O 94%; stretches Pr–O"}, {"frequency_cm-1": 379, "symmetry": "A1", "area_percent_of_strongest": 11, "kinetic_energy_and_motion": "O 94%; stretches Pr–O"}, {"frequency_cm-1": 381, "symmetry": "B2", "area_percent_of_strongest": 31, "kinetic_energy_and_motion": "O 98%; stretches Pr–O"}, {"frequency_cm-1": 388, "symmetry": "B1", "area_percent_of_strongest": 2, "kinetic_energy_and_motion": "O 98%; stretches Pr–O"}, {"frequency_cm-1": 416, "symmetry": "A1", "area_percent_of_strongest": 2, "kinetic_energy_and_motion": "O 99%; bends PO₄ groups"}, {"frequency_cm-1": 417, "symmetry": "B2", "area_percent_of_strongest": 3, "kinetic_energy_and_motion": "O 99%; bends PO₄ groups"}, {"frequency_cm-1": 445, "symmetry": "B1", "area_percent_of_strongest": 11, "kinetic_energy_and_motion": "O 99%; bends PO₄ groups"}, {"frequency_cm-1": 447, "symmetry": "A2", "area_percent_of_strongest": 25, "kinetic_energy_and_motion": "O 99%; bends PO₄ groups"}, {"frequency_cm-1": 452, "symmetry": "B1", "area_percent_of_strongest": 4, "kinetic_energy_and_motion": "O 89%; stretches Pr–O"}, {"frequency_cm-1": 467, "symmetry": "A1", "area_percent_of_strongest": 1, "kinetic_energy_and_motion": "O 99%; stretches Pr–O"}, {"frequency_cm-1": 469, "symmetry": "A2", "area_percent_of_strongest": 97, "kinetic_energy_and_motion": "O 99%; stretches Pr–O"}, {"frequency_cm-1": 475, "symmetry": "B2", "area_percent_of_strongest": 9, "kinetic_energy_and_motion": "O 99%; stretches Pr–O"}, {"frequency_cm-1": 478, "symmetry": "B1", "area_percent_of_strongest": 84, "kinetic_energy_and_motion": "O 99%; stretches Pr–O"}, {"frequency_cm-1": 519, "symmetry": "B2", "area_percent_of_strongest": "<1", "kinetic_energy_and_motion": "O 90%; stretches Pr–O"}, {"frequency_cm-1": 549, "symmetry": "A1", "area_percent_of_strongest": 2, "kinetic_energy_and_motion": "O 80%, P 19%; bends PO₄ groups"}, {"frequency_cm-1": 550, "symmetry": "B2", "area_percent_of_strongest": "<1", "kinetic_energy_and_motion": "O 80%, P 19%; bends PO₄ groups"}, {"frequency_cm-1": 557, "symmetry": "B1", "area_percent_of_strongest": 2, "kinetic_energy_and_motion": "O 95%; stretches Pr–O"}, {"frequency_cm-1": 558, "symmetry": "A1", "area_percent_of_strongest": 4, "kinetic_energy_and_motion": "O 82%, P 17%; bends PO₄ groups"}, {"frequency_cm-1": 562, "symmetry": "B2", "area_percent_of_strongest": "<1", "kinetic_energy_and_motion": "O 78%, P 20%; bends PO₄ groups"}, {"frequency_cm-1": 564, "symmetry": "A2", "area_percent_of_strongest": 3, "kinetic_energy_and_motion": "O 99%; stretches Pr–O"}, {"frequency_cm-1": 572, "symmetry": "B2", "area_percent_of_strongest": "<1", "kinetic_energy_and_motion": "O 88%; stretches Pr–O"}, {"frequency_cm-1": 573, "symmetry": "A1", "area_percent_of_strongest": "<1", "kinetic_energy_and_motion": "O 85%; stretches Pr–O"}, {"frequency_cm-1": 589, "symmetry": "B1", "area_percent_of_strongest": 2, "kinetic_energy_and_motion": "O 84%, P 16%; bends PO₄ groups"}, {"frequency_cm-1": 598, "symmetry": "A2", "area_percent_of_strongest": 1, "kinetic_energy_and_motion": "O 84%, P 16%; bends PO₄ groups"}, {"frequency_cm-1": 938, "symmetry": "A1", "area_percent_of_strongest": 59, "kinetic_energy_and_motion": "O 95%; stretches P–O"}, {"frequency_cm-1": 939, "symmetry": "B2", "area_percent_of_strongest": "<1", "kinetic_energy_and_motion": "O 95%; stretches P–O"}, {"frequency_cm-1": 991, "symmetry": "A1", "area_percent_of_strongest": 7, "kinetic_energy_and_motion": "O 60%, P 40%; stretches P–O antisymmetrically"}, {"frequency_cm-1": 992, "symmetry": "B2", "area_percent_of_strongest": 2, "kinetic_energy_and_motion": "O 60%, P 40%; stretches P–O antisymmetrically"}, {"frequency_cm-1": 1033, "symmetry": "A1", "area_percent_of_strongest": 8, "kinetic_energy_and_motion": "O 58%, P 42%; stretches P–O antisymmetrically"}, {"frequency_cm-1": 1033, "symmetry": "B2", "area_percent_of_strongest": 3, "kinetic_energy_and_motion": "O 58%, P 42%; stretches P–O antisymmetrically"}, {"frequency_cm-1": 1039, "symmetry": "B1", "area_percent_of_strongest": 5, "kinetic_energy_and_motion": "O 58%, P 42%; stretches P–O antisymmetrically"}, {"frequency_cm-1": 1075, "symmetry": "A2", "area_percent_of_strongest": 8, "kinetic_energy_and_motion": "O 57%, P 43%; stretches P–O antisymmetrically"}], "optical_modes_by_where_symmetry_allows_them": {"Raman": "19A2", "Raman and infrared": "22A1 + 18B1 + 22B2"}, "mean_electronic_permittivity": 3.67}, "structure": {"cell": {"a": 13.161, "b": 5.824, "c": 5.885}, "sites": [["Pr", "4b", 0.1599, 0.0116, 0], ["Pr", "4b", 0.1668, 0.4927, 0.4717], ["P", "2a", 0, 0.5271, 0.9393], ["O", "2a", 0, 0.4392, 0.69], ["O", "2a", 0, 0.7919, 0.9326], ["O", "4b", 0.0944, 0.4359, 0.064], ["O", "4b", 0.2335, 0.7548, 0.7406], ["O", "4b", 0.2531, 0.7589, 0.2329], ["Cl", "2a", 0, -0.0221, 0.4057]], "relaxed_in": "r²SCAN", "starting_structure": "a calculated one from the Materials Project"}, "ground_state": {"method": "r²SCAN", "program": "our DFT code", "energy_above_hull_meV_per_atom": 2, "magnetic_order_without_4f_moments": "none"}, "notes_on_the_results": {"notes": ["Its lines under 50 cm⁻¹ aren't counted among the strongest, in the shares or in the efficiencies. They lie close to the laser's own line, and their areas go nearly as the inverse square of an unsure frequency. As calculated, and in percent of the strongest line above 50 cm⁻¹, those areas are under 1 at 37, under 1 at 43 and 5 at 47 cm⁻¹.", "The line at 469 cm⁻¹ is 97% as strong as the strongest, so a small error could make them change places.", "In the vibration at 309 cm⁻¹, with the largest move of an atom taken as 0.1 Å, the first-order changes of length include −0.09 to +0.09 Å for Pr–O (2.35 to 2.64 Å long, and changing most at 2.38).", "For the three strongest lines above 50 cm⁻¹, the sites with at least 15% of the kinetic energy are: O4 (50%) and O5 (49%) in the B2 line at 309 cm⁻¹; O5 (54%) and O4 (42%) in the A2 line at 469 cm⁻¹; O4 (49%) and O5 (49%) in the B1 line at 478 cm⁻¹. An element's sites are numbered in the structure's order.", "The remaining notes are on the crystal's structure and ground state.", "The crystal's relaxation moved far from the starting structure."]}, "run_times": {"this_property": ["Our DFT code, r²SCAN DFPT Γ-point phonons, permittivity and Born charges with their ground state (28 atoms, 24 k-points, 96-point k-mesh for the field's response in a reduced basis): 18 min on 16 vCPUs (AMD EPYC).", "Our DFT code, r²SCAN DFPT Raman tensors and χ⁽²⁾ with their ground state (28 atoms, 18 k-points, 32-point k-mesh for the field's response in a reduced basis): 12 min on 16 vCPUs (Intel Xeon).", "Together these used 8.1 vCPU-hours."]}}